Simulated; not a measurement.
{"formula": "Sc3Ir2Ga", "space_group": "P4/mmm", "property": "Mössbauer parameters", "of": {"nucleus": "193Ir"}, "method": {"name": "r²SCAN", "program": "dft", "known_error": "These runs use's own PAW data, which differ from the ground state's."}, "notes": ["Spin–orbit coupling is left out, which can move the gradients at and beside Ir. In our tests it moved some heavy elements' by next to nothing, and Bi's in Bi₂Se₃ by over half."], "structure": {"cell": {"a": 3.24, "c": 9.852}, "sites": [["Sc", "1a", 0, 0, 0], ["Sc", "2g", 0, 0, 0.3241], ["Ir", "2h", 0.5, 0.5, 0.1657], ["Ga", "1d", 0.5, 0.5, 0.5]], "relaxed_in": "r²SCAN", "starting_structure": "a calculated one from the Alexandria database"}, "values": {"sites": {"Ir": {"isomer_shift_mm_per_s": 1.17, "quadrupole_splitting_mm_per_s": -0.55, "Vzz_1e21_V_per_m2": -3.59, "asymmetry": 0, "Vzz_axis": "along c"}}}, "ground_state": {"method": "r²SCAN", "program": "dft", "energy_above_hull_meV_per_atom": 6, "magnetic_order": "none"}, "notes_on_the_results": {"notes": ["The parameters are for atoms at rest. Velocities are for the γ ray of 73 keV. The splitting has the sign of eQVzz, for the ground level's tabulated quadrupole moment Q of +751 mb (Stone, IAEA, INDC(NDS)-0833, 2021).", "At Ir, a coarser mesh of k-points changes the quadrupole splitting by 0.03 mm/s.", "By Löwdin's projections in the DFT code, Ir's d orbitals hold 8.10 electrons, and dxy + dx²−y² − (dxz + dyz)/2 − dz² is −0.03, with z along the axis of Vzz. These counts move charge from anions to cations, so they compare only between sites with like neighbours, and to about 0.03 electron. A positive imbalance makes Vzz more positive, but uneven p orbitals, which aren't counted, often outweigh it.", "The isomer shift is against Ir metal, from the density at the nucleus by a straight line that is fitted to the measured shifts of 7 sites. So few sites make the known error itself unsure, and five of them are complex ions, which we calculated in salts of our own choice."]}, "run_times": {"this_property": ["r²SCAN single point with electric field gradients (6 atoms, 3,888 k-points): 1.8 min on 4 vCPUs (Intel Xeon).", "r²SCAN single point with electric field gradients on a coarser k-mesh as a check (6 atoms, 1,800 k-points): 24 s on 4 vCPUs (Intel Xeon).", "r²SCAN single point (6 atoms, 864 k-points): 12 s on 4 vCPUs (AMD EPYC).", "Together these used 9.7 vCPU-minutes."]}}